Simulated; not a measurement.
{"material": "amorphous SiO₂/largely crystalline HfO₂ with an oxide layer of 75% Be and 25% Th", "family": "dipole layers between amorphous silica and largely crystalline hafnia", "design": {"dopant": "Be", "codopant": "Th", "share": 25}, "added_cations_1e14_per_cm2": {"Be": 5.44, "Th": 1.81}, "method": "Learned potentials made this structure. NEP89 quenched the two films, and PET-MAD relaxed them, and then, with every mass set to 25 u, melted the middle of the stack at 5000 K, held it at 3200 K for 4.5 ps, cooled it to 1400 K in 9 ps and then to 100 K, and relaxed it. r²SCAN at 500 eV (PAW, Γ point, dipole correction) then relaxed it for up to 12 steps, towards 0.12 eV/Å. Atoms tagged 0 stayed where the potentials put them, and those tagged 2 moved as one body. The undoped stacks' and crystalline oxides' values were calculated beforehand in the DFT code, with the same PAW files. A threshold shift is the vacuum step of a blank, which is the same stack with a layer of HfO₂, less this stack's.", "check_against_measurements": "This method missed its check: for six elements, differences between mean shifts were 0.32 V off, where 0.25 was allowed and predicting no change gives 0.44. That supports a large change's direction, and not its size. The other quantities are unchecked. No measured shift was compared for Be. No measured shift was compared for Th.", "limits": "There is no silicon channel, gate metal or fixed charge, and the layer was put at the interface by hand. The potentials have no explicit long-range electrostatics. PET-MAD's energies favour large dipoles more than r²SCAN's do, so it probably exaggerates differences between layers. The slab's free faces can set its gap. The melt's height is fixed by an assumed volume for each oxide, which the added thickness mostly repeats.", "note": "This is one small glass. Its step scatters from glass to glass by 0.6 to 1.2 V, depending on the layer, so only the mean of many is a prediction. A state's shares are as the DFT code divides it among the atoms, and another division would give other shares.", "zero_of_the_shifts": "The blank only adds HfO₂ to HfO₂, which should shift nothing, yet its vacuum step lies 0.26 ± 0.05 V from that of the stack with no layer, for an unknown cause. So the zero of these shifts is unsure by about that much, and those from the blank were mostly more negative than the measured ones. This layer's mean shift is negative from the blank and positive from the stack with no layer, so the calculation doesn't show which way it moves a threshold.", "threshold_shift_of_all_cells_V": {"mean": -0.109, "standard_error": 0.065, "cells": 127, "mean_from_the_stack_with_no_layer": 0.157}, "r2SCAN": {"vacuum_step_hafnia_less_silica_eV": -0.997, "slab_gap_eV": 3.658, "highest_filled_state_shares": {"O": 0.95, "Si": 0.0, "Hf": 0.05, "Be": 0.0, "Th": 0.0}, "lowest_empty_state_shares": {"O": 0.38, "Si": 0.0, "Hf": 0.59, "Be": 0.01, "Th": 0.02}, "threshold_shift_V": -0.293, "largest_force_left_eV_per_angstrom": 0.104, "dopants": {"Be": {"effective_coordination_number": 2.93, "oxygen_bond_angstrom": 1.553, "share_of_its_oxygens_on_Si": 0.38, "share_of_its_oxygens_on_Hf": 0.62}, "Th": {"effective_coordination_number": 5.09, "oxygen_bond_angstrom": 2.316, "share_of_its_oxygens_on_Si": 0.5, "share_of_its_oxygens_on_Hf": 0.58}}, "Si_O_Si_bridges": 40, "oxygens_on_one_Si": 16, "O_O_bonds": 0}, "structure_from_the_learned_potentials": {"cell_angstrom": [10.5, 10.5, 28.0], "elements": "O Si O Si O O O Si Si Si Si O O O O O O O Si O O O O O O O O Si Si O O O Si Si Si Si O O O O O Si O Si Si O O Si O O O Si Si Si O O Si O O O O O O O O O O Si Si O O Si O O O Hf Hf O O O O Hf Hf O O Hf O O O Hf Hf O Hf O O O O O O Hf Hf Hf O Hf Hf O O O O O O O O O Hf Hf Hf O O O O Hf Hf O O O Hf O O Hf O Hf Hf O Hf O O O O Hf O O O O O O O Be O Be O Be O Be Be Be Th Th O O O O", "tags": "000111001000100001110011001000101100001100001110000111111100111110111110122111221122221221111121112222111211111111122221222222111121212122122222111111111111111111", "positions_angstrom": [[5.39, 8.342, 5.742], [2.246, 3.444, 5.826], [2.34, 6.485, 7.81], [3.563, 9.006, 10.764], [8.333, 2.878, 10.37], [0.511, 8.932, 12.912], [1.194, 2.421, 5.109], [0.856, 8.887, 6.325], [7.868, 4.392, 9.981], [4.861, 2.137, 6.441], [2.404, 6.354, 6.181], [0.125, 1.775, 7.434], [9.691, 9.367, 10.403], [1.341, 10.381, 5.887], [5.27, 7.155, 8.058], [6.27, 3.005, 6.453], [5.158, 4.375, 8.301], [3.543, 2.945, 10.232], [2.682, 1.574, 10.536], [4.303, 5.694, 12.011], [3.773, 2.955, 5.534], [7.704, 4.504, 8.336], [9.572, 9.44, 17.888], [1.917, 3.569, 13.906], [3.962, 6.274, 5.812], [1.108, 8.76, 7.922], [2.491, 8.033, 10.011], [6.443, 4.4, 7.306], [5.823, 9.786, 6.356], [7.312, 9.922, 5.767], [7.5, 0.26, 10.113], [1.628, 7.661, 5.586], [5.879, 5.405, 12.224], [2.206, 0.825, 15.904], [0.986, 2.712, 8.414], [5.941, 8.342, 8.914], [6.418, 5.698, 6.314], [5.719, 9.681, 7.985], [3.402, 0.113, 10.497], [7.169, 7.11, 16.547], [4.353, 1.982, 7.992], [0.433, 1.247, 5.93], [5.031, 0.62, 5.882], [8.786, 10.09, 6.32], [6.372, 8.423, 16.116], [5.051, 8.556, 10.277], [3.219, 8.641, 12.318], [1.553, 7.498, 8.824], [9.752, 8.802, 6.057], [9.444, 0.815, 5.468], [1.853, 4.984, 5.491], [1.4, 2.106, 13.382], [0.093, 5.203, 10.073], [7.544, 7.813, 13.388], [8.184, 1.94, 15.028], [2.031, 0.863, 14.294], [7.269, 1.71, 10.719], [5.934, 2.32, 10.045], [0.121, 3.906, 9.061], [8.699, 10.322, 7.935], [7.523, 8.291, 9.251], [6.556, 4.856, 10.85], [3.716, 0.572, 16.374], [0.322, 6.632, 9.355], [1.494, 1.624, 9.475], [2.088, 3.343, 7.425], [1.106, 5.149, 11.336], [8.461, 9.66, 9.413], [4.765, 3.003, 9.165], [4.797, 8.239, 16.459], [7.307, 1.481, 12.33], [5.295, 6.881, 6.456], [1.733, 2.362, 16.432], [7.771, 0.549, 22.887], [7.443, 9.299, 21.074], [3.01, 7.155, 16.521], [4.942, 9.191, 18.6], [0.86, 7.478, 19.333], [10.212, 0.554, 22.836], [4.914, 9.306, 20.878], [8.854, 10.067, 15.275], [7.442, 0.333, 13.91], [1.08, 4.049, 21.363], [2.52, 4.048, 22.889], [4.961, 7.554, 22.836], [8.916, 5.799, 22.463], [8.616, 4.183, 14.154], [7.771, 4.049, 22.891], [2.193, 2.299, 21.075], [8.536, 3.554, 17.894], [0.117, 5.809, 18.575], [6.7, 9.73, 17.052], [6.514, 5.951, 18.085], [5.406, 0.544, 19.09], [2.521, 0.548, 22.889], [2.096, 5.366, 17.484], [6.44, 4.037, 19.104], [3.381, 3.236, 18.494], [7.443, 2.301, 21.076], [3.665, 5.799, 22.464], [3.666, 9.298, 22.463], [6.33, 4.051, 21.364], [5.791, 1.175, 14.582], [8.554, 0.397, 17.114], [6.674, 3.358, 15.003], [2.193, 9.299, 21.074], [2.971, 5.651, 15.124], [6.127, 7.651, 19.128], [9.874, 1.925, 17.767], [0.719, 4.048, 19.291], [7.34, 1.882, 17.881], [5.23, 2.728, 16.442], [3.054, 8.621, 18.206], [0.914, 7.475, 16.905], [1.332, 2.368, 18.462], [1.079, 0.549, 21.363], [8.917, 2.3, 22.464], [10.212, 4.055, 22.833], [10.166, 2.306, 20.879], [6.601, 6.848, 12.557], [7.771, 7.549, 22.888], [1.08, 7.55, 21.361], [8.916, 9.299, 22.463], [2.52, 7.548, 22.887], [10.164, 9.308, 20.877], [10.164, 5.808, 20.877], [5.313, 2.448, 18.512], [0.363, 5.78, 14.463], [1.429, 0.55, 19.191], [1.365, 4.454, 15.69], [2.193, 5.798, 21.074], [0.998, 9.226, 18.406], [6.33, 7.549, 21.363], [8.294, 9.109, 12.708], [6.33, 0.549, 21.362], [8.619, 5.508, 18.596], [7.443, 5.798, 21.077], [10.212, 7.554, 22.834], [10.211, 4.436, 16.886], [3.666, 2.298, 22.465], [4.915, 2.305, 20.88], [4.961, 4.053, 22.836], [4.961, 0.551, 22.835], [4.914, 5.808, 20.879], [5.957, 4.404, 13.506], [7.28, 4.403, 16.594], [1.214, 10.185, 16.486], [2.08, 8.97, 13.279], [8.693, 6.968, 14.144], [9.19, 2.785, 14.096], [2.232, 8.126, 14.657], [9.795, 9.156, 11.889], [6.625, 8.729, 14.489], [9.316, 5.514, 14.201], [4.856, 1.381, 15.77], [3.438, 4.733, 18.02], [10.431, 8.382, 15.126], [2.386, 6.019, 12.882], [4.548, 5.738, 17.601], [10.314, 2.045, 13.465], [9.049, 5.33, 10.545], [2.036, 1.773, 11.974]]}, "structure_after_r2SCAN": {"cell_angstrom": [10.5, 10.5, 28.0], "elements": "O Si O Si O O O Si Si Si Si O O O O O O O Si O O O O O O O O Si Si O O O Si Si Si Si O O O O O Si O Si Si O O Si O O O Si Si Si O O Si O O O O O O O O O O Si Si O O Si O O O Hf Hf O O O O Hf Hf O O Hf O O O Hf Hf O Hf O O O O O O Hf Hf Hf O Hf Hf O O O O O O O O O Hf Hf Hf O O O O Hf Hf O O O Hf O O Hf O Hf Hf O Hf O O O O Hf O O O O O O O Be O Be O Be O Be Be Be Th Th O O O O", "tags": "000111001000100001110011001000101100001100001110000111111100111110111110122111221122221221111121112222111211111111122221222222111121212122122222111111111111111111", "positions_angstrom": [[5.39, 8.342, 5.742], [2.246, 3.444, 5.826], [2.34, 6.485, 7.81], [3.572, 9.022, 10.75], [8.386, 2.858, 10.294], [0.548, 9.02, 12.827], [1.194, 2.421, 5.109], [0.856, 8.887, 6.325], [7.904, 4.38, 9.963], [4.861, 2.137, 6.441], [2.404, 6.354, 6.181], [0.125, 1.775, 7.434], [9.738, 9.343, 10.331], [1.341, 10.381, 5.887], [5.27, 7.155, 8.058], [6.27, 3.005, 6.453], [5.158, 4.375, 8.301], [3.582, 2.941, 10.253], [2.691, 1.588, 10.529], [4.323, 5.772, 11.84], [3.773, 2.955, 5.534], [7.704, 4.504, 8.336], [9.534, 9.63, 17.725], [2.086, 3.656, 13.817], [3.962, 6.274, 5.812], [1.108, 8.76, 7.922], [2.494, 8.048, 10.005], [6.443, 4.4, 7.306], [5.823, 9.786, 6.356], [7.312, 9.922, 5.767], [7.536, 0.238, 10.145], [1.628, 7.661, 5.586], [5.878, 5.481, 12.118], [2.267, 0.924, 15.865], [0.986, 2.712, 8.414], [5.941, 8.342, 8.914], [6.418, 5.698, 6.314], [5.719, 9.681, 7.985], [3.42, 0.131, 10.516], [7.128, 7.254, 16.443], [4.353, 1.982, 7.992], [0.433, 1.247, 5.93], [5.031, 0.62, 5.882], [8.786, 10.09, 6.32], [6.331, 8.553, 15.982], [5.057, 8.571, 10.272], [3.249, 8.655, 12.303], [1.553, 7.498, 8.824], [9.752, 8.802, 6.057], [9.444, 0.815, 5.468], [1.853, 4.984, 5.491], [1.515, 2.191, 13.384], [0.11, 5.197, 10.072], [7.556, 7.859, 13.272], [8.144, 1.991, 15.004], [2.248, 0.975, 14.246], [7.312, 1.717, 10.678], [5.97, 2.298, 10.002], [0.121, 3.906, 9.061], [8.699, 10.322, 7.935], [7.523, 8.281, 9.244], [6.583, 4.82, 10.814], [3.757, 0.679, 16.44], [0.328, 6.634, 9.364], [1.545, 1.613, 9.427], [2.088, 3.343, 7.425], [1.141, 5.115, 11.303], [8.47, 9.644, 9.4], [4.784, 2.996, 9.163], [4.756, 8.386, 16.301], [7.355, 1.575, 12.297], [5.295, 6.881, 6.456], [1.76, 2.461, 16.333], [7.697, 0.745, 22.726], [7.368, 9.495, 20.912], [2.977, 7.298, 16.424], [4.879, 9.394, 18.417], [0.807, 7.656, 19.186], [10.137, 0.75, 22.675], [4.84, 9.501, 20.716], [8.844, 10.152, 15.142], [7.392, 0.381, 13.837], [1.006, 4.245, 21.201], [2.446, 4.243, 22.728], [4.887, 7.749, 22.674], [8.842, 5.995, 22.301], [8.622, 4.218, 14.067], [7.696, 4.245, 22.73], [2.119, 2.495, 20.914], [8.528, 3.73, 17.748], [0.085, 6.003, 18.384], [6.662, 9.902, 16.852], [6.48, 6.128, 17.999], [5.421, 0.716, 18.966], [2.446, 0.744, 22.727], [2.068, 5.506, 17.348], [6.387, 4.214, 18.968], [3.351, 3.408, 18.349], [7.369, 2.496, 20.914], [3.591, 5.994, 22.302], [3.592, 9.493, 22.301], [6.256, 4.246, 21.203], [5.737, 1.186, 14.479], [8.525, 0.599, 16.951], [6.659, 3.464, 14.899], [2.118, 9.495, 20.913], [2.969, 5.787, 15.004], [6.052, 7.857, 18.969], [9.862, 2.093, 17.6], [0.658, 4.238, 19.134], [7.32, 2.06, 17.766], [5.212, 2.836, 16.295], [2.993, 8.766, 18.058], [0.816, 7.568, 16.787], [1.3, 2.556, 18.345], [1.005, 0.745, 21.202], [8.842, 2.495, 22.303], [10.137, 4.25, 22.672], [10.091, 2.502, 20.717], [6.626, 6.927, 12.389], [7.697, 7.745, 22.727], [1.006, 7.745, 21.199], [8.842, 9.495, 22.302], [2.446, 7.743, 22.726], [10.09, 9.504, 20.716], [10.09, 6.004, 20.716], [5.282, 2.611, 18.378], [0.38, 5.819, 14.288], [1.374, 0.733, 19.049], [1.391, 4.558, 15.552], [2.119, 5.993, 20.913], [0.934, 9.408, 18.289], [6.256, 7.745, 21.202], [8.34, 9.138, 12.614], [6.255, 0.744, 21.201], [8.588, 5.686, 18.412], [7.369, 5.994, 20.915], [10.137, 7.75, 22.672], [10.208, 4.567, 16.715], [3.591, 2.494, 22.303], [4.841, 2.5, 20.719], [4.886, 4.249, 22.674], [4.887, 0.746, 22.674], [4.84, 6.003, 20.718], [5.936, 4.55, 13.444], [7.242, 4.537, 16.454], [1.222, 10.297, 16.358], [2.096, 9.022, 13.238], [8.681, 6.999, 14.048], [9.218, 2.828, 14.138], [2.206, 8.26, 14.624], [9.823, 9.195, 11.822], [6.612, 8.781, 14.343], [9.334, 5.553, 14.08], [4.861, 1.457, 15.693], [3.411, 4.896, 17.892], [10.392, 8.502, 15.011], [2.424, 6.104, 12.78], [4.511, 5.906, 17.476], [10.446, 2.145, 13.667], [9.069, 5.319, 10.556], [1.937, 1.795, 11.911]]}, "run_times": ["melt and quench of 2 cells with the learned potential PET-MAD, 64 runs (162 atoms): 2,350 to 7,315 s each on 4 vCPUs (AMD EPYC, Intel Xeon).", "r²SCAN relaxation, 128 runs (162 atoms): 141 to 1,270 s each on 16 vCPUs (AMD EPYC, Intel Xeon).", "HSE06 single point, 4 runs (162 atoms): 645 to 1,052 s each on 16 vCPUs (AMD EPYC, Intel Xeon)."]}